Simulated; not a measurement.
{"formula": "Cs2AgAu", "space_group": "Amm2", "property": "band gap", "method": {"name": "HSE06, without phonons or spin–orbit coupling, but for the values that name the coupling", "program": "dft", "known_error": "In our tests HSE06 closed several narrow gaps, of up to 0.3 eV, and an optical one of 0.75 eV. A zero can also be false where the real crystal has a lower symmetry."}, "caution": "The crystal's structure or ground state is in some doubt; see the notes after the results.", "values": {"band_gap_eV": 0.0, "band_gap_with_spin_orbit_eV": 0.0}, "structure": {"cell": {"a": 5.026, "b": 5.206, "c": 12.849}, "sites": [["Cs", "2a", 0, 0, 0], ["Cs", "2b", 0.5, 0, 0.2857], ["Ag", "2a", 0, 0, 0.6926], ["Au", "2b", 0.5, 0, 0.5886]], "relaxed_in": "r²SCAN", "starting_structure": "a calculated one from the Alexandria database"}, "ground_state": {"method": "r²SCAN", "program": "dft", "energy_above_hull_meV_per_atom": 24, "band_gap_eV": 0.0, "band_gap_with_spin_orbit_eV": 0.0, "magnetic_order": "none"}, "notes_on_the_results": {"notes": ["The valence and conduction bands overlap, by at least 0.18 eV.", "When HSE06 is made self-consistent with spin–orbit coupling, any gap is still under 0.05 eV.", "The remaining notes are on the crystal's structure and ground state.", "Learned potentials relaxed some other structures of this formula and put them higher, and DFT didn't calculate them, so one may still be lower.", "The ground state's bands, in r²SCAN, touch or overlap only slightly, and that functional can close a real gap."]}, "run_times": {"this_property": ["HSE06 single point with band energies (4 atoms, 90 k-points, bands at 6 k-points): 24 s on 16 vCPUs (Intel Xeon).", "HSE06+SOC single point with band energies (4 atoms, 90 k-points, bands at 2 k-points): 3.6 min on 16 vCPUs (Intel Xeon).", "Together these used 64 vCPU-minutes."]}}